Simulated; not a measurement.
{"formula": "BiCr2TiO8", "space_group": "Cmmm", "property": "magnetic ground state among collinear orders", "method": {"name": "r²SCAN+U (U = 1 eV on Cr and 1.4 eV on Ti)", "program": "dft", "known_error": "On oxides and halides with a U in our tests, it told rightly whether a magnet has a net moment or is an antiferromagnet in 158 of 184, missed measured ordered moments by 0.3 μB on average, and gave an order to 10 of 11 that really have none. Its competing phases and elements may have used any of our builds. Put on one zero, their energies agreed within 0.13 meV per atom in nine of ten, but about one magnetic run in fifty ended in another state."}, "notes": ["The moments are spins alone, and a site's is that within a sphere whose radius is about 0.4 of its atom's shortest bond.", "A label such as O2 counts that element's sites, in the structure's order.", "The values with spin–orbit coupling rest on a further run, with no atom moved and the spins started along c. All the others leave it out.", "The polarisation is averaged over about 0.1 eV."], "caution": "Some of these results are doubtful; see the notes after them.", "values": {"magnetic_order": "ferromagnetic", "kind_of_order_is_decided_in_this_method": true, "net_moment_μB_per_formula_unit": 5.0, "magnetisation_T": 0.45, "site_moments_μB": {"Cr": 2.16, "Ti": 0.08, "O2": -0.14}, "spin_polarisation_at_fermi_level_percent": 100, "whole_band_gap_of_the_insulating_spin_eV": 1.23, "with_spin_orbit": {"sizes_of_spin_moments_μB": {"Cr": 2.16}, "net_spin_moment_μB_per_formula_unit": 5.0}, "without_it_on_the_same_k_points": {"sizes_of_spin_moments_μB": {"Cr": 2.16}, "net_spin_moment_μB_per_formula_unit": 5.0}, "list_of_orders": [{"order": "parallel spins", "energy_meV_per_magnetic_atom": 0}, {"order": "spins opposed in none of the Cr–Cr pairs at 2.94 Å, none at 3.24 Å and 1/4 at 4.60 Å", "energy_meV_per_magnetic_atom": 11.5}, {"order": "spins opposed in none of the Cr–Cr pairs at 2.94 Å, all at 3.24 Å and none at 4.60 Å", "energy_meV_per_magnetic_atom": 13.6}, {"order": "spins opposed in none of the Cr–Cr pairs at 2.94 Å, none at 3.24 Å and half at 4.60 Å", "energy_meV_per_magnetic_atom": 24}, {"order": "spins opposed in all of the Cr–Cr pairs at 2.94 Å, none at 3.24 Å and all at 4.60 Å", "energy_meV_per_magnetic_atom": 101}]}, "structure": {"cell": {"a": 6.483, "b": 6.516, "c": 6.18}, "sites": [["Bi", "2a", 0, 0, 0], ["Cr", "4l", 0, 0.5, 0.2622], ["Ti", "2d", 0, 0, 0.5], ["O", "4g", 0.3183, 0, 0], ["O", "4h", 0.3083, 0, 0.5], ["O", "8n", 0, 0.2017, 0.2672]], "relaxed_in": "r²SCAN+U (U = 1 eV on Cr and 1.4 eV on Ti)", "starting_structure": "a calculated one from the Alexandria database"}, "ground_state": {"method": "r²SCAN+U", "program": "dft", "energy_above_hull_meV_per_atom": 112}, "notes_on_the_results": {"notes": ["By their coarse meshes of k-points, the list's energies can be several meV off.", "This is the lowest state found from 14 collinear starts. The list's distances and energies, per Cr, are from rougher runs with fewer k-points, on the structure relaxed from parallel spins. With the two compared states relaxed and with the full k-points, the best other state of short period (spins opposed in none of the pairs at 2.94 Å, none at 3.24 Å and half at 4.60 Å) lies 22 meV per Cr higher. An order that turns over less often, as with two layers up and two down, or unevenly, as with one spin in four, lies closer to parallel spins, at +11.2 meV per Cr with the full k-points, but isn't counted as the best other state. At least one more order whose period is longer than the shortest in its direction lies closer too, and isn't counted either. The list leaves out further states, from +35 up.", "The electrons with a U may settle in several states, and this is the lowest that a search found in this cell.", "It is a half-metal, with its gap in the minority spin.", "The crystal comes out as a metal with its U, which suits insulators: a U favours moments, and an order of charges or orbitals that would open a gap can be missed."]}}